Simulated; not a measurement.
{"formula": "ThCr2B6", "space_group": "Immm", "property": "Seebeck coefficient against doping and temperature", "of": {"carriers": "holes"}, "method": {"name": "Boltzmann equation at a constant relaxation time, on r²SCAN's bands with spin–orbit coupling", "program": "The DFT code and BoltzTraP2 26.3.1", "known_error": "In our tests on six undoped semimetals at 300 K, it had the wrong sign in four, and missed the measured coefficients by 9 to 177 μV/K. In later tests with the DFT code on ScAs and WSi₂, whose bands overlap by over 1 eV, it had the right signs, and missed their small coefficients by up to 7 μV/K. Our only test on a doped crystal whose bands overlap by over 0.1 eV in r²SCAN was Cu₃SbSe₄, which is really a semiconductor, and there it missed measured coefficients by up to 340 μV/K."}, "notes": ["Each mass is that of one parabolic band with as many holes and the same conductivity or Seebeck coefficient. Those are of the holes alone, and count the undoped crystal's own among them.", "The values without an axis are for grains of all orientations side by side.", "While one sign of carrier conducts, the coefficient depends on how the relaxation time changes with energy, and not on its length. The second set of values has scattering in proportion to the density of states, which in doped crystals missed measurements by more, nearly always falling short, and sometimes had the wrong sign. Among undoped semimetals it had the measured sign in CoSi, NbP, NbAs, TaAs and ScAs, but on r²SCAN's bands not in Fe₂VAl.", "Doping only moves the Fermi level in the static crystal's bands, which is crude at 10²¹ per cm³. Phonon drag and polarons are left out, and whether the crystal can be so doped or so heated isn't calculated."], "caution": "Some of these results are doubtful; see the notes after them.", "structure": {"cell": {"a": 3.107, "b": 6.553, "c": 8.341}, "sites": [["Th", "2a", 0, 0, 0], ["Cr", "4j", 0.5, 0, 0.3453], ["B", "4h", 0, 0.1404, 0.5], ["B", "8l", 0, 0.2361, 0.3035]], "relaxed_in": "r²SCAN", "starting_structure": "a measured one from the Crystallography Open Database"}, "values": {"net_doping_per_cm3": [1e+18, 1e+19, 1e+20, 1e+21], "seebeck_coefficient_microvolt_per_K": {"300 K": [13, 13, 13, 12], "600 K": [15, 15, 15, 16], "900 K": [15, 15, 15, 17]}, "seebeck_coefficient_with_scattering_by_density_of_states_microvolt_per_K": {"300 K": [9, 9, 8, 5], "600 K": [5, 5, 5, 3], "900 K": [4, 4, 4, 2]}, "seebeck_coefficient_by_axis_microvolt_per_K": {"a": {"300 K": [21, 21, 21, 18], "600 K": [26, 26, 26, 25], "900 K": [26, 26, 26, 25]}, "b": {"300 K": [16, 15, 15, 13], "600 K": [28, 28, 28, 27], "900 K": [35, 35, 35, 35]}, "c": {"300 K": [-7, -7, -6, -2], "600 K": [-21, -21, -20, -13], "900 K": [-26, -25, -25, -19]}}, "conductivity_over_relaxation_time_1e18_per_ohm_m_s": {"300 K": [230, 230, 230, 250], "600 K": [240, 240, 240, 250], "900 K": [240, 240, 240, 250]}, "conductivity_over_relaxation_time_by_axis_1e18_per_ohm_m_s": {"a": {"300 K": [320, 320, 320, 350], "600 K": [320, 320, 320, 340], "900 K": [320, 320, 320, 330]}, "b": {"300 K": [210, 210, 220, 230], "600 K": [210, 210, 210, 230], "900 K": [210, 210, 220, 230]}, "c": {"300 K": [170, 170, 160, 160], "600 K": [180, 180, 180, 170], "900 K": [190, 190, 190, 190]}}, "undoped_seebeck_coefficient_microvolt_per_K": {"300 K": 13, "600 K": 15, "900 K": 15}, "undoped_seebeck_coefficient_with_scattering_by_density_of_states_microvolt_per_K": {"300 K": 9, "600 K": 5, "900 K": 4}, "undoped_seebeck_coefficient_by_axis_microvolt_per_K": {"a": {"300 K": 21, "600 K": 26, "900 K": 26}, "b": {"300 K": 16, "600 K": 28, "900 K": 35}, "c": {"300 K": -7, "600 K": -21, "900 K": -26}}, "undoped_conductivity_over_relaxation_time_1e18_per_ohm_m_s": {"300 K": 230, "600 K": 240, "900 K": 240}, "undoped_conductivity_over_relaxation_time_by_axis_1e18_per_ohm_m_s": {"a": {"300 K": 320, "600 K": 320, "900 K": 320}, "b": {"300 K": 210, "600 K": 210, "900 K": 210}, "c": {"300 K": 170, "600 K": 180, "900 K": 190}}, "undoped_carriers_of_each_sign_per_cm3": {"300 K": 2.6e+21, "600 K": 2.7e+21, "900 K": 3.1e+21}, "fermi_level_below_the_valence_band_top_eV": {"300 K": [0.42, 0.42, 0.43, 0.45], "600 K": [0.42, 0.42, 0.42, 0.45], "900 K": [0.42, 0.42, 0.42, 0.45]}, "conductivity_mass_in_electron_masses": {"300 K": [0.55, 0.56, 0.56, 0.58], "600 K": [0.6, 0.6, 0.6, 0.62], "900 K": [0.67, 0.67, 0.67, 0.7]}, "seebeck_mass_in_electron_masses": {"300 K": [2.7, 2.7, 2.7, 2.5], "600 K": [2.5, 2.5, 2.5, 2.4], "900 K": [2.4, 2.4, 2.4, 2.3]}, "highest_power_factor_over_relaxation_time_1e10_W_per_m_K2_s": {"300 K": 4.0, "600 K": 6.7, "900 K": 7.0}, "doping_at_that_power_factor_per_cm3": {"300 K": 5e+20, "600 K": 1e+21, "900 K": 1e+21}, "seebeck_coefficient_at_that_power_factor_microvolt_per_K": {"300 K": 13, "600 K": 16, "900 K": 17}, "overlap_of_these_bands_eV": 0.95}, "ground_state": {"method": "r²SCAN", "program": "dft", "energy_above_hull_meV_per_atom": 0, "magnetic_order": "none"}, "notes_on_the_results": {"notes": ["The undoped crystal's own electrons and holes change the coefficient by 10 μV/K or more up to 10²¹ per cm³ at 300 K, up to 10²¹ at 600 K and up to 10²¹ at 900 K, and the second set's often at heavier doping and lower temperature too. Those values hang on the overlap, and on giving electrons and holes the same relaxation time. r²SCAN can close a real gap.", "The bands have an overlap of 0.95 eV, against an overlap of 0.98 eV without spin–orbit coupling. A narrow gap or an overlap can change much with the method, and these results with it. r²SCAN puts empty f bands too low and filled ones too high, so these results would be unreliable if the narrow f bands of Th lay near a band edge, which this calculation doesn't tell.", "Within 0.3 eV of their top, the valence bands have maxima at the zone-boundary point k = (0.5, 0.5, 0.5) (2 valleys) and at a point near k = (0, 0.18, 0.05) (2 valleys, 0.26 eV lower). Here k is in the reciprocal axes of the conventional cell. Valleys with a barrier of under 15 meV between them count as one.", "BoltzTraP2 interpolated the bands from 700 k-points that symmetry leaves distinct, and misses further points in and around the overlap by about 8 meV.", "If the real crystal has a gap, even HSE06 may leave it too narrow or closed, since the structure was relaxed without one, which can move the bonds that set it.", "The undoped values hang on the overlap, and the coefficient above all on the assumption that electrons and holes have the same relaxation time.", "The highest power factor is sought among the dopings of 10¹⁷ to 10²¹ per cm³ that give the coefficient the carriers' own sign, and leave the Fermi level within 0.5 eV of the overlap. At 600 and 900 K it is still rising at one of those limits. At 300, 600 and 900 K its coefficient is under 100 μV/K in size, so the carriers' own conduction of heat would leave a poor thermoelectric."]}, "run_times": {"this_property": ["r²SCAN+SOC single point with band energies, 4 runs (9 atoms, 640 k-points): from 15 s (bands at 78 k-points) to 21 s (bands at 269 k-points) on 16 vCPUs (AMD EPYC), summing to 73 s.", "BoltzTraP2, band interpolation and Boltzmann transport (9 atoms, 8 bands, 700 irreducible k-points): 51 s on 4 vCPUs (AMD EPYC).", "BoltzTraP2, band interpolation and search for valleys (9 atoms, 8 bands, 700 irreducible k-points): 38 s on 4 vCPUs (AMD EPYC).", "Together these used 25 vCPU-minutes."]}}